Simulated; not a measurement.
{"formula": "Sr3In5", "space_group": "Cmcm", "property": "Seebeck coefficient against doping and temperature", "of": {"carriers": "electrons"}, "method": {"name": "Boltzmann equation at a constant relaxation time, on HSE06's bands with spin–orbit coupling, as our own script fitted them to its levels and r²SCAN's", "program": "The DFT code and BoltzTraP2 26.3.1", "known_error": "In our tests on five undoped semimetals at 300 K, it had the wrong sign in two, and missed the measured coefficients by 8 to 79 μV/K, while it gave another, Fe₂VAl, a false gap of about 1 eV. In later tests with the DFT code on ScAs and WSi₂, whose bands overlap by over 1 eV, it had the right signs, and missed their small coefficients by up to 7 μV/K. Our only test on a doped crystal whose bands overlap by over 0.1 eV in r²SCAN was Cu₃SbSe₄, which is really a semiconductor, and there it missed measured coefficients by up to 370 μV/K. Our checks add no k-points between the lines that a note describes, so a value can occasionally be off by several times what they show, above all where many bands cross near an edge, as in a supercell."}, "notes": ["Each mass is that of one parabolic band with as many electrons and the same conductivity or Seebeck coefficient. Those are of the electrons alone, and count the undoped crystal's own among them. The Seebeck mass is null where no such band was found.", "The values without an axis are for grains of all orientations side by side.", "While one sign of carrier conducts, the coefficient depends on how the relaxation time changes with energy, and not on its length. The second set of values has scattering in proportion to the density of states, which in doped crystals missed measurements by more, nearly always falling short, and sometimes had the wrong sign. Among undoped semimetals it had the measured sign in CoSi, NbP, NbAs, TaAs and ScAs, but on r²SCAN's bands not in Fe₂VAl.", "Doping only moves the Fermi level in the static crystal's bands, which is crude at 10²¹ per cm³. Phonon drag and polarons are left out, and whether the crystal can be so doped or so heated isn't calculated."], "caution": "Some of these results are doubtful; see the notes after them.", "values": {"net_doping_per_cm3": [1e+18, 1e+19, 1e+20, 1e+21], "seebeck_coefficient_microvolt_per_K": {"300 K": [5, 5, 6, 12], "600 K": [12, 12, 12, 21], "900 K": [19, 19, 20, 27]}, "seebeck_coefficient_with_scattering_by_density_of_states_microvolt_per_K": {"300 K": [0, 0, 0, 8], "600 K": [4, 4, 5, 16], "900 K": [9, 9, 10, 24]}, "seebeck_coefficient_by_axis_microvolt_per_K": {"a": {"300 K": [3, 3, 4, 14], "600 K": [9, 9, 10, 22], "900 K": [16, 16, 17, 28]}, "b": {"300 K": [4, 3, 3, 1], "600 K": [7, 6, 6, 4], "900 K": [11, 11, 10, 8]}, "c": {"300 K": [11, 11, 12, 18], "600 K": [23, 23, 24, 33], "900 K": [33, 33, 34, 38]}}, "conductivity_over_relaxation_time_1e18_per_ohm_m_s": {"300 K": [140, 140, 140, 120], "600 K": [140, 140, 140, 120], "900 K": [140, 140, 130, 120]}, "conductivity_over_relaxation_time_by_axis_1e18_per_ohm_m_s": {"a": {"300 K": [260, 260, 250, 220], "600 K": [250, 250, 250, 220], "900 K": [240, 240, 240, 210]}, "b": {"300 K": [70, 70, 69, 69], "600 K": [71, 71, 70, 68], "900 K": [71, 71, 71, 68]}, "c": {"300 K": [97, 97, 95, 74], "600 K": [95, 95, 93, 74], "900 K": [94, 94, 92, 75]}}, "undoped_seebeck_coefficient_microvolt_per_K": {"300 K": 5, "600 K": 12, "900 K": 19}, "undoped_seebeck_coefficient_with_scattering_by_density_of_states_microvolt_per_K": {"300 K": 0, "600 K": 4, "900 K": 9}, "undoped_seebeck_coefficient_by_axis_microvolt_per_K": {"a": {"300 K": 3, "600 K": 9, "900 K": 16}, "b": {"300 K": 4, "600 K": 7, "900 K": 11}, "c": {"300 K": 11, "600 K": 23, "900 K": 33}}, "undoped_conductivity_over_relaxation_time_1e18_per_ohm_m_s": {"300 K": 140, "600 K": 140, "900 K": 140}, "undoped_conductivity_over_relaxation_time_by_axis_1e18_per_ohm_m_s": {"a": {"300 K": 260, "600 K": 250, "900 K": 240}, "b": {"300 K": 70, "600 K": 71, "900 K": 71}, "c": {"300 K": 97, "600 K": 95, "900 K": 94}}, "undoped_carriers_of_each_sign_per_cm3": {"300 K": 2.2e+21, "600 K": 2.2e+21, "900 K": 2.2e+21}, "fermi_level_above_the_conduction_band_bottom_eV": {"300 K": [0.98, 0.98, 0.99, 1.11], "600 K": [0.98, 0.98, 0.99, 1.11], "900 K": [0.98, 0.98, 0.99, 1.11]}, "conductivity_mass_in_electron_masses": {"300 K": [1.6, 1.6, 1.6, 1.8], "600 K": [1.6, 1.6, 1.6, 1.8], "900 K": [1.6, 1.6, 1.6, 1.8]}, "seebeck_mass_in_electron_masses": {"300 K": [null, null, null, null], "600 K": [null, null, null, null], "900 K": [null, null, null, null]}, "overlap_of_these_bands_eV": 1.66}, "structure": {"cell": {"a": 4.981, "b": 12.007, "c": 16.772}, "sites": [["Sr", "4c", 0, 0.1347, 0.25], ["Sr", "8f", 0, 0.412, 0.1091], ["In", "4c", 0, 0.8443, 0.25], ["In", "8f", 0, 0.1162, 0.0333], ["In", "8f", 0, 0.2914, 0.6013]], "relaxed_in": "r²SCAN", "starting_structure": "a calculated one from the Materials Cloud three-dimensional crystals database, as copied in the data set Massive Atomic Diversity"}, "ground_state": {"method": "r²SCAN", "program": "dft", "energy_above_hull_meV_per_atom": 3, "magnetic_order": "none"}, "notes_on_the_results": {"notes": ["The bands are r²SCAN's, corrected by a fit to HSE06's own levels at 60 k-points. Near the edges the fit misses a point that is left out of it by about 17 meV, on average.", "The bands have an overlap of 1.66 eV. A narrow gap or an overlap can change much with the method, and these results with it. HSE06 was made self-consistent on a thin k-mesh, which can widen a narrow gap by about 0.05 eV.", "The sums count the calculated bands' states within 1.2 eV of the band edges, with BoltzTraP2's limit on the Fermi function's argument (fd._FD_XMAX) set to 60. For the second set, our script finds the mean squared velocity at each energy in bins of 0.005 meV, on up to eight randomly shifted k-meshes.", "BoltzTraP2 interpolated the bands from 2,623 k-points that symmetry leaves distinct, and misses further points in and around the overlap by about 3 meV. The crystal's lattice planes lie up to 16.8 Å apart, so each k-point near a band edge was put on a line of 16 across the zone, at right angles to those planes. As a check, the sums were repeated with lines of half as many, and with a Fourier series that is smoother from one line to the next, and on a coarser mesh of the interpolated bands, each time with other random shifts. That changes the given tables of Seebeck coefficients and conductivities by 1% or less, with a coefficient's size taken as at least 86 μV/K and at most 500.", "If the real crystal has a gap, even HSE06 may leave it too narrow or closed, since the structure was relaxed without one, which can move the bonds that set it.", "The undoped crystal's own electrons and holes change the coefficient by 10 μV/K or more up to 10²¹ per cm³ at 300 K, up to 10²¹ at 600 K and up to 10²¹ at 900 K, and the second set's often at heavier doping and lower temperature too. Those values, of which some even have their sign reversed, hang on the overlap, and on giving electrons and holes the same relaxation time.", "The undoped values hang on the overlap, and the coefficient above all on the assumption that electrons and holes have the same relaxation time.", "No doping that was calculated gives the coefficient the carriers' own sign, so they have no power factor."]}, "run_times": {"this_property": ["r²SCAN+SOC single point with band energies, 15 runs (16 atoms, 120 k-points): from 32 s (bands at 4 k-points) to 93 s (bands at 62 k-points) on 16 vCPUs (AMD EPYC), summing to 18 min.", "Gaussian-process model of a hybrid's correction to the bands, 5 runs: 2 s each on 4 vCPUs (AMD EPYC), summing to 10 s.", "HSE06+SOC single point with band energies, 9 runs (16 atoms, 12 k-points, bands at 6 k-points, light settings): 78 s to 2.1 min each on 32 vCPUs (AMD EPYC), summing to 15 min.", "r²SCAN+SOC single point with band energies, 26 runs (16 atoms, 120 k-points): from 67 s to 5.0 min (both of those: bands at 76 k-points) on 16 vCPUs (Intel Xeon), summing to 62 min.", "BoltzTraP2, band interpolation and Boltzmann transport, 4 runs (16 atoms, 22 bands): from 73 s to 3.3 min (both of those: 2,623 irreducible k-points) on 4 vCPUs, summing to 7.7 min.", "Together these used 30 vCPU-hours."]}}